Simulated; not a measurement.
{"formula": "Ba2TeS", "space_group": "R-3m", "property": "refractive index and optical absorption", "method": {"name": "r²SCAN+rVV10 by independent particles, moved to HSE06's gap, without excitons, local fields, phonons or spin–orbit coupling", "program": "dft", "known_error": "In our tests on 54 crystals with direct gaps over 1.2 eV, it missed the refractive index measured below the gap by 3% on average, while Abbe numbers were about a quarter too high, and absorption near the edge was often only half the measured."}, "notes": ["If p, d or f levels of Te form a band edge, spin–orbit coupling mixes them, which can shrink the spread between polarisations.", "The onsets share the error of HSE06's gap. In our tests on 150 semiconductors to which it gave 1 to 4 eV, HSE06 missed the measured gap by 0.3 eV on average, and was up to about 1 eV too narrow in ionic ones.", "Coordinates of k are in the reciprocal axes of the conventional cell.", "The remaining notes are on the crystal's structure and ground state.", "The gap in r²SCAN+rVV10 is typically 20 to 30% too narrow, by our tests.", "With spin–orbit coupling a gap in r²SCAN+rVV10 is usually too narrow, so it needn't be nearer the real one than the gap without."], "caution": "Some of these results are doubtful; see the notes after them.", "values": {"refractive_index_at_long_wavelengths": 2.24, "electronic_permittivity": 5.04, "refractive_index_at_589_nm": 2.41, "birefringence_at_long_wavelengths": 0.012, "birefringence_at_589_nm": 0.003, "abbe_number": null, "onset_of_direct_absorption_at_1_per_μm_eV": 2.7, "onset_above_band_gap_eV": 0.37, "onset_of_direct_absorption_at_10_per_μm_eV": 3.02, "direct_absorption_at_589_nm_per_μm": 0, "efficiency_of_an_ideal_solar_cell_0.5_μm_thick_by_direct_absorption_percent": 7.3}, "structure": {"cell": {"a": 4.724, "c": 23.318}, "sites": [["Ba", "6c", 0, 0, 0.2423], ["Te", "3a", 0, 0, 0], ["S", "3b", 0, 0, 0.5]], "relaxed_in": "r²SCAN+rVV10", "starting_structure": "a calculated one from the Alexandria database"}, "ground_state": {"method": "r²SCAN+rVV10", "program": "dft", "energy_above_hull_meV_per_atom": 31, "magnetic_order": "none"}, "notes_on_the_results": {"notes": ["Every transition is moved up by 0.49 eV, which makes the least direct gap 2.69 eV, as in HSE06. The band gap in HSE06 is 2.33 eV, and without phonons nothing is absorbed between the two.", "The transition across r²SCAN+rVV10's least direct gap, at the zone-boundary point k = (0, 0.5, 1), is allowed: its Kane energy 2|p|²/m is 1.28 eV, as a mean over polarisations (1.9 across c and 0.00 along c).", "Some polarisation reaches 1 per μm at 2.69 eV, and at 2.91 eV all of them do, a spread of 0.22 eV. By axis, it is first reached at 2.69 eV across c and 2.91 eV along c.", "Up to 10 eV, the mean ε₂, smoothed, has peaks of 4.2 at 4.5 eV and 7.6 at 6.7 eV.", "The mean index rises by 0.1933 from 656 to 486 nm, for an Abbe number of 7.3, which doesn't count, since the crystal absorbs at or near those wavelengths.", "Sunlight (AM1.5G) offers 8.5 mA/cm² above the band gap of 2.33 eV, of which a film 500 nm thick on a mirror, with no reflection at its front, absorbs 3.9 by direct transitions. With only the radiative loss of a perfect absorber with that gap, a film's efficiency would be 7.3%. With so indirect a gap a real film also absorbs with a phonon's help, as silicon does, and could be far more efficient.", "Spin–orbit coupling, which is left out, narrows the least direct gap by 0.14 eV, and may move the onsets by as much."]}, "run_times": {"this_property": ["HSE06 single point with band energies (4 atoms, 64 k-points, bands at 1 k-point): 11 s on 16 vCPUs (AMD EPYC).", "r²SCAN+rVV10 single point with independent-particle optics, 2 runs (4 atoms, 108 k-points): 9 s (1 k-point for the optics, 20 empty bands) and 1.9 min (36 empty bands) on 4 vCPUs (AMD EPYC).", "Together these used 11 vCPU-minutes."]}}